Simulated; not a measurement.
{"formula": "LaHIBr", "space_group": "R3m", "property": "relaxed structure and formation energy", "method": {"name": "r²SCAN+rVV10", "program": "dft", "known_error": "On layered crystals in our tests, it missed measured formation enthalpies by 0.08 eV per atom and volumes by 1.9% on average. Its competing phases and elements may have used any of our builds. Put on one zero, their energies agreed within 0.13 meV per atom in nine of ten, but about one magnetic run in fifty ended in another state."}, "notes": ["A learned potential took the relaxation's first steps, and DFT finished it. No distortion of lower symmetry was looked for, except any that an order of spins or orbitals brings, so the crystal may be unstable against one.", "The values with spin–orbit coupling rest on a further run, with no atom moved. All the others leave it out.", "The hull is built from a list of measured and predicted phases of these elements, in the same method. Most of those were relaxed by a learned potential and then loosely by DFT, which in a few left the potential's cell as it was.", "The formation energy leaves out zero-point energy, which matters with so much hydrogen.", "Our list of phases has no other structure of this formula, so none was compared.", "The gap of a halide in r²SCAN+rVV10 is typically 25 to 35% too narrow, by our tests.", "With spin–orbit coupling a gap in r²SCAN+rVV10 is usually too narrow, so it needn't be nearer the real one than the gap without."], "values": {"formation_energy_eV_per_atom": -1.672, "energy_above_hull_meV_per_atom": 3, "cohesive_energy_eV_per_atom": 4.05, "band_gap_eV": 3.64, "gap_is_direct": false, "least_direct_gap_eV": 3.69, "density_g_per_cm3": 5.2, "volume_Å3_per_atom": 27.68, "magnetic_order": "none", "formation_energy_with_spin_orbit_eV_per_atom": -1.666, "band_gap_with_spin_orbit_eV": 3.43, "least_direct_gap_with_spin_orbit_eV": 3.47, "dimensions_of_bonding": 2, "is_polar": true, "nearest_neighbours_Å": {"La–H": 2.4, "La–Br": 3.07, "H–I": 3.24}, "neighbours": {"La": "3 H at 2.40 Å, 3 Br at 3.07 Å and 3 I at 3.26 Å", "H": "3 La at 2.40 Å", "I": "3 H at 3.24 Å and 3 La at 3.26 Å", "Br": "3 La at 3.07 Å"}, "lowest_mixture_of_other_formulas": [{"formula": "LaHBr2", "space_group": "P6_3/mmc", "share_of_atoms": 0.5, "formation_energy_eV_per_atom": -1.835, "structure_is_from": "the Materials Project"}, {"formula": "LaHI2", "space_group": "P6_3/mmc", "share_of_atoms": 0.5, "formation_energy_eV_per_atom": -1.515, "structure_is_by_analogy": true}], "energy_above_that_mixture_meV_per_atom": 3}, "structure": {"cell": {"a": 4.158, "c": 22.18}, "sites": [["La", "3a", 0, 0, 0], ["H", "3a", 0, 0, 0.3348], ["I", "3a", 0, 0, 0.7662], ["Br", "3a", 0, 0, 0.5803]], "relaxed_in": "r²SCAN+rVV10", "before_relaxation": {"source": "a calculated one from the Alexandria database", "space_group": "R3m", "cell": {"a": 4.184, "c": 23.565}, "sites": [["La", "3a", 0, 0, 0], ["H", "3a", 0, 0, 0.3351], ["I", "3a", 0, 0, 0.7601], ["Br", "3a", 0, 0, 0.5855]]}}, "notes_on_the_results": {"notes": ["Through its 3 H, 3 I and 3 Br, La shares faces with 6 La.", "The strongest bonds, judged by their lengths, form layers, and the shortest contact between those is I–Br at 4.06 Å.", "The formation energy is relative to double hcp La, H₂ molecules, solid I₂ and solid Br₂.", "No moments survive from a start with parallel spins.", "The band gap is indirect, from a point near k = (0.01, 0.07, 1.37) to the zone-boundary point k = (0, 0, 1.5). At their nearest, the two edges' k-points lie 0.13 Å⁻¹ apart. The least direct gap lies at a point near k = (0, 0.05, 1.41). Here k is in the reciprocal axes of the conventional cell."]}, "run_times": {"relaxation_and_ground_state": ["The learned potential PET-MAD, first guess at the structure, which DFT may not use (4 atoms): 14 s on 4 vCPUs (AMD EPYC).", "r²SCAN+rVV10 single point, 2 runs (4 atoms): 5 s (50 k-points) and 6 s (100 k-points, spin-polarised) on 4 vCPUs (Intel Xeon).", "r²SCAN+rVV10 relaxation, 2 runs (4 atoms): 10 s (392 k-points, 2 steps) and 19 s (100 k-points, 8 steps) on 4 vCPUs (Intel Xeon).", "r²SCAN+rVV10 single point with band energies, 4 runs (4 atoms, 100 k-points): from 7 s (bands at 36 k-points) to 15 s (bands at 69 k-points) on 4 vCPUs, summing to 41 s.", "r²SCAN+rVV10+SOC single point with band energies (4 atoms, 50 k-points, bands at 10 k-points): 9 s on 4 vCPUs (Intel Xeon).", "r²SCAN+rVV10+SOC single point with band energies (4 atoms, 50 k-points, with a search for the band edges over many further k-points): 7 s on 16 vCPUs (AMD EPYC).", "Together these used 8.8 vCPU-minutes."]}}